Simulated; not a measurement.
{"formula": "AuSn3", "space_group": "I4/mmm", "property": "Bader charges", "method": {"name": "r²SCAN, with Bader's analysis of the density", "program": "our DFT code", "known_error": "In our tests on over 100 crystals, our DFT code's and VASP's mean charges of an element differed by 0.01 e in the median, and by about 0.3 e at most, in perchlorates, where our DFT code's match a calculation with all the electrons."}, "notes": ["Sites are numbered by element in the order of the structure's list, and are given only where an element's atoms differ by 0.05 e or more.", "A Bader charge is not an oxidation state: in a salt it's usually smaller, and in an alloy it also counts how the atoms share the space.", "Our own script averages the atoms' charges, and gives any maximum of the density on a bond between two like atoms of a non-metal or metalloid to those atoms.", "Electrons between the atoms, as in an electride, count as an atom's unless the density has a maximum there.", "The values leave out spin–orbit coupling.", "The remaining notes are on the crystal's structure and ground state.", "r²SCAN puts grey tin, the reference for Sn, about 0.1 eV per atom too far below white tin, the metal (against the real difference in Mehl et al., arXiv:2010.07168). So a metal's formation energy can be about 0.1 eV too high for each Sn atom, as our fit to measured intermetallics also finds, with a wide scatter. That changes its energy above the hull only where elemental Sn is a competing phase."], "values": {"mean_charges_e": {"Au": -0.88, "Sn": 0.29}, "charges_of_unlike_sites_e": {"Sn1": 0.65, "Sn2": 0.12}, "mean_basin_volumes_Å3": {"Au": 26.3, "Sn": 25.6}}, "structure": {"cell": {"a": 4.069, "c": 12.462}, "sites": [["Au", "2a", 0, 0, 0], ["Sn", "2b", 0, 0, 0.5], ["Sn", "4e", 0, 0, 0.2164]], "relaxed_in": "r²SCAN", "starting_structure": "a calculated one from the Alexandria database"}, "ground_state": {"method": "r²SCAN", "program": "our DFT code", "energy_above_hull_meV_per_atom": 83, "magnetic_order": "none"}, "run_times": {"this_property": ["Our DFT code, r²SCAN single point with Bader charges (4 atoms, 2,048 k-points): 33 s on 4 vCPUs (Intel Xeon)."]}}